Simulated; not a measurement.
{"material": "amorphous Ge₃₂Sn₁₁Se₂₉Te₂₈", "nominal_atomic_percent": {"Ge": 32.0, "Se": 29.0, "Sn": 11.0, "Te": 28.0}, "how_its_cells_were_made": "A learned potential (a NEP) cooled 6 melts of about 100 atoms (starting temperature 1200 K) at 0.7 to 2.1 K/ps, under 0.3 GPa, and another, PET-MAD, annealed them. VASP, in r²SCAN+rVV10 without spin, then relaxed each glass's atoms and volume at 0 K. The melts were cooled under a load, which was chosen to bring six trial glasses near their measured densities. So fast a quench leaves more disorder than a real glass has, and the composition may really crystallise or unmix.", "cell": "Number 5 of 6. One cell's values scatter about the glass's.", "atoms_in_the_cell": {"Ge": 32, "Se": 29, "Sn": 11, "Te": 28}, "structure": {"method": "A learned potential's quench, last relaxed in r²SCAN+rVV10 by our DFT code.", "cubic_cell_side_angstrom": 14.365, "positions_angstrom": {"Ge": [[3.36, 4.31, 3.14], [13.62, 8.49, 8.13], [11.42, 0.06, 11.81], [7.96, 3.16, 2.36], [2.58, 11.86, 11.4], [13.87, 1.77, 6.63], [2.51, 1.01, 4.69], [2.38, 11.45, 3.48], [2.41, 8.34, 11.8], [10.98, 2.04, 0.83], [4.65, 7.43, 4.14], [7.02, 3.26, 4.77], [2.59, 4.71, 13.36], [7.91, 0.83, 13.0], [12.21, 8.98, 0.84], [11.53, 5.09, 1.52], [5.46, 12.16, 13.16], [12.52, 5.19, 6.96], [3.52, 5.57, 8.72], [9.62, 11.47, 5.48], [0.63, 12.48, 7.11], [10.26, 10.14, 2.24], [9.16, 10.5, 13.21], [6.22, 5.3, 13.98], [12.33, 12.92, 7.36], [6.88, 4.21, 10.24], [9.13, 13.17, 8.96], [14.22, 2.49, 14.13], [8.61, 13.65, 1.96], [7.35, 10.07, 10.62], [7.24, 13.7, 6.12], [11.21, 7.91, 4.97]], "Se": [[9.54, 0.93, 10.27], [4.13, 13.71, 11.76], [13.25, 1.31, 1.59], [9.7, 1.58, 3.01], [9.2, 8.92, 4.16], [12.84, 0.71, 8.54], [0.41, 4.81, 0.3], [11.51, 10.73, 13.38], [7.13, 11.65, 4.93], [1.82, 1.4, 13.46], [4.0, 9.76, 2.88], [4.87, 4.47, 4.98], [10.51, 6.5, 6.75], [0.11, 8.73, 12.93], [8.28, 12.1, 11.64], [11.36, 11.77, 9.25], [2.45, 6.5, 3.37], [10.1, 14.19, 14.21], [3.46, 7.09, 13.77], [1.53, 2.86, 3.38], [12.42, 4.42, 9.17], [2.26, 11.04, 5.87], [1.73, 6.46, 10.23], [6.2, 13.58, 8.25], [2.32, 13.6, 8.48], [10.8, 12.21, 3.33], [8.32, 8.53, 12.16], [9.57, 14.13, 6.49], [8.23, 10.82, 1.01]], "Sn": [[1.98, 8.66, 1.15], [0.96, 13.51, 0.58], [13.22, 10.44, 11.04], [0.51, 3.89, 10.3], [9.85, 2.92, 8.37], [5.44, 10.81, 7.5], [4.26, 1.27, 7.41], [0.6, 8.87, 4.6], [13.27, 6.36, 12.23], [0.9, 0.78, 10.18], [6.88, 6.89, 7.55]], "Te": [[1.06, 10.08, 9.13], [4.16, 7.88, 6.86], [8.14, 9.65, 8.17], [12.85, 6.9, 3.24], [9.19, 5.49, 2.96], [12.32, 2.63, 12.3], [11.83, 8.06, 9.99], [7.3, 6.89, 1.54], [0.4, 6.54, 6.83], [9.31, 4.92, 10.46], [2.91, 11.2, 14.04], [8.31, 3.46, 14.04], [0.05, 14.22, 4.91], [3.27, 13.72, 2.6], [10.9, 6.87, 13.95], [6.81, 3.23, 7.79], [1.53, 3.2, 7.41], [3.61, 2.62, 10.03], [5.62, 2.61, 11.92], [5.61, 6.51, 10.2], [6.07, 0.81, 4.38], [6.18, 14.28, 0.52], [12.58, 9.89, 6.09], [4.4, 3.61, 0.87], [12.23, 3.27, 5.27], [4.79, 10.04, 10.47], [14.27, 13.0, 11.98], [14.27, 11.12, 2.69]]}}, "density": {"method": "The volume that VASP's r²SCAN+rVV10 gave after the learned potential's quench.", "known_error": "It was about 4% under the measured density in 32 chalcogenide glasses and films.", "g_per_cm3": 5.32}, "thermal_conductivity": {"method": "Calculated by the harmonic theory of Allen and Feldman, in r²SCAN+rVV10 without spin, by our plane-wave PAW DFT code. That relaxed the cell's atoms again at its volume, to 0.003 eV/Å, and found its force constants by perturbation theory, at 300 eV and Γ. They were interpolated to 4×4×4 wavevectors. The long-ranged forces of the Born charges are left out in this cell, where the filled and empty levels at that k-point, which may be a defect's, lie within 0.5 eV, and the levels there are smeared by 0.05 eV. A mode's diffusivity sums its couplings to the others by the heat flux, and we gave that sum's delta function a Gaussian's standard deviation of 0.33 meV, which is four spacings of the lower half of the modes. The modes have Bose–Einstein statistics, and the structure is frozen at every temperature. Anharmonicity, the long free paths of sound waves, any electrons' heat and a film's interfaces are left out.", "known_error": "It usually reads low, and it failed its check on changes. For about 35 chalcogenide glasses and films at room temperature, it gave a median of about 0.75 of the measured value, and 0.6 to 1.15 for eight in ten. Most bulk selenides read about 0.7, as did Ge₂Sb₂Te₅, the best-measured film, while one laboratory's films and two Te-rich glasses mostly read high. It followed the changes among bulk Ge–Ga–Se glasses, but among like tellurides it did worse than assuming none. Other temperatures are unchecked, and many such glasses soften or crystallise below 600 K.", "cautions": ["Some of these results are doubtful; see the notes after them."], "at_300_k_w_per_m_k": 0.178, "along_x_y_and_z_at_300_k_w_per_m_k": [0.171, 0.184, 0.18], "by_temperature_w_per_m_k": {"100 K": 0.165, "150 K": 0.173, "200 K": 0.176, "250 K": 0.178, "300 K": 0.178, "400 K": 0.179, "500 K": 0.18, "600 K": 0.18}, "notes_on_the_results": {"cautions": ["In this cell, some interpolated modes away from Γ are imaginary, and are left out."]}}, "notes_on_the_results": {"remarks": ["1 of the 6 melts showed Bragg peaks at first, and ended amorphous only when cooled again, faster."]}, "run_times": ["r²SCAN+rVV10 relaxation, perturbation theory and Allen–Feldman sums in our DFT code (100 atoms): 988 s on 16 vCPUs (AMD EPYC)."]}